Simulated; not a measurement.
{"formula": "BiS", "space_group": "Cm", "property": "orbital make-up of the electronic states", "method": {"name": "r²SCAN+rVV10, with Löwdin's projections of the states", "program": "our DFT code", "known_error": "In our tests on 61 crystals, our DFT code and VASP agreed within 0.05 eV on a centre and 1 point on a share nine times in ten, but another choice of orbitals often changes a share by 10 to 60% of itself, and typically moves a centre by 0.1 eV, or by 0.3 for an early metal's d and 0.7 for a metal's p."}, "notes": ["Our DFT code projects the states on free atoms' orbitals, made orthogonal by Löwdin's method, and our own script averages over energy, so counts and shares are approximate.", "A shell's centre is the mean energy of the middle 80% of its filled states, over all its element's atoms, and its marks are the means around their 10% and 90% points. Its count includes its share of the bonds, so a formally empty shell has one too.", "Energies are from the Fermi level, and states are counted down to −17 eV. A shell may have gaps between its marks, so its centre is a mean and needn't be a level. Weight in a distant band can pull a mark far out, and the centre too.", "Densities of states are of both spins, and are converged to about 5%, except beside narrow peaks and in dips. Those at the Fermi level are averaged over about 0.1 eV, so beside a steep edge they take in its tail.", "The rest of the states lies in shells that aren't named, such as most elements' outer s, or in no orbital, as between the atoms.", "These states are calculated without spin–orbit coupling, which would split Bi 6p."], "caution": "The crystal's structure or ground state is in some doubt; see the notes after the results.", "structure": {"cell": {"a": 7.725, "b": 7.723, "c": 4.178, "beta": 118.34}, "sites": [["Bi", "2a", 0, 0, 0], ["Bi", "2a", 0.412, 0, 0.0382], ["S", "4b", 0.0769, 0.2454, 0.5041]], "relaxed_in": "r²SCAN+rVV10", "starting_structure": "a calculated one from the Alexandria database"}, "values": {"filled_shells": {"Bi 6s": {"electrons_per_atom": 1.9, "centre_eV": -10.85, "lower_mark_eV": -14.2, "upper_mark_eV": -5.3}, "Bi 6p": {"electrons_per_atom": 2.5, "centre_eV": null, "lower_mark_eV": null, "upper_mark_eV": -0.9}, "S 3p": {"electrons_per_atom": 4.7, "centre_eV": -3.24, "lower_mark_eV": -6.1, "upper_mark_eV": -1.6}}, "states_at_the_fermi_level_per_eV_per_atom": 0.05, "mean_states_per_eV_per_atom_in_ranges_from_the_fermi_level": {"−1.5 to 0 eV": 0.31, "−0.3 to 0 eV": 0.062, "0 to 0.3 eV": 0.043, "0 to 1.5 eV": 0.27}, "shares_at_the_fermi_level_percent": {"Bi 6p": 55, "S 3p": 29, "Bi 6s": 5, "the rest": 11}, "states_at_the_fermi_level_per_eV_per_atom_of_its_element": {"Bi 6s": 0.005, "Bi 6p": 0.055, "S 3p": 0.029}}, "ground_state": {"method": "r²SCAN+rVV10", "program": "our DFT code", "energy_above_hull_meV_per_atom": 116, "magnetic_order": "none"}, "notes_on_the_results": {"notes": ["Part of Bi 6p lies far down, among the s bands, which pull its lower mark down to −10.7 eV, and can pull its centre too, which comes out at −3.79 eV, so neither is given as a value.", "Within 1.5 eV of the Fermi level the density of states, per eV and atom and averaged over about 0.1 eV, is highest (0.65) at +1.30 eV. Within 1.5 eV of the Fermi level it is lowest (0.041) at +0.10 eV.", "The remaining notes are on the crystal's structure and ground state.", "Another structure of this formula, one built by analogy with a form of BiSe, in space group P-3m1, lies 75 meV per atom below the crystal.", "Spin–orbit coupling takes the ground state's density of states at the Fermi level from 0.05 to 0.11 per eV per atom."]}, "run_times": {"this_property": ["Our DFT code, r²SCAN+rVV10 single point with density of states (4 atoms, 490 k-points, 3,042-point k-mesh for the density of states): 24 s on 16 vCPUs (AMD EPYC)."]}}